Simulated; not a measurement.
{"formula": "Zr3NiRhCuAl3", "space_group": "P-6", "property": "optical response and colour of a metal", "method": {"name": "r²SCAN", "program": "dft", "known_error": "In our tests on 21 metals, its reflectance near 633 nm missed the measured one by 4 percentage points in the median, but by 19 to 28 in copper, TiN and AuAl₂, and in an earlier test by 38 in VN."}, "notes": ["The spectrum is that of independent particles, without local fields or spin–orbit coupling. The free electrons' damping isn't calculated, but taken as 0.1 eV. The transitions between bands are smeared by 0.1 eV, and their lifetimes, which would smooth peaks and dips, are left out.", "A reflectance is a flat surface's at normal incidence, and the colour is that of its mirror reflection in daylight. They and ε are means over polarisations. The film is free-standing and has that mean ε, and the sunlight is AM1.5G. The sphere is far smaller than the wavelength, and a value for a range is a mean over photon energy.", "The lowest plasmon is taken as the first energy at which ε₁ rises through zero with an ε₂ under 2, or under 5 if that zero is sharp. The strongest peak of energy loss can lie far higher. Over 8 eV ε₁ often grazes zero, so the plasmon can be many eV wide, and another zero could have counted. Its energy hasn't been tested against measurement."], "caution": "Some of these results are doubtful; see the notes after them.", "structure": {"cell": {"a": 6.982, "c": 3.524}, "sites": [["Zr", "3j", 0.0042, 0.4062, 0], ["Ni", "1a", 0, 0, 0], ["Rh", "1d", "1/3", "2/3", 0.5], ["Cu", "1f", "2/3", "1/3", 0.5], ["Al", "3k", 0.2466, 0.2425, 0.5]], "relaxed_in": "r²SCAN", "starting_structure": "a calculated one from the Open Quantum Materials Database"}, "values": {"unscreened_plasma_energy_of_free_electrons_eV": 2.92, "least_unscreened_plasma_energy_over_polarisations_eV": 1.06, "polarisation_of_plasmon_and_onset": "along c", "lowest_plasmon_eV": 16.49, "interband_onset_eV": null, "reflectance_percent": {"450 nm": 50, "550 nm": 59, "633 nm": 58, "650 nm": 59}, "permittivity_at_633_nm": {"ε1": -0.56, "ε2": 26}, "interband_ε2": {"0.5 eV": 19, "0.75 eV": 36, "1 eV": 41, "1.25 eV": 39, "1.5 eV": 35, "2 eV": 26, "3 eV": 16, "5 eV": 10}, "plasmonic_quality_−ε1/ε2_at_633_nm": 0.02, "colour_CIELAB": {"L*": 81, "a*": -2, "b*": 6, "C*": 7}, "sunlight_absorbed_by_an_opaque_piece_percent": 41, "daylight_through_a_10_nm_film_percent": 19, "width_of_hyperbolic_range_eV": 0.31, "absorption_of_a_small_sphere_in_water_um2_per_um3": {"400 to 700 nm": 14, "700 to 1350 nm": 3.4}, "mean_interband_ε2_from_800_to_2500_nm": 35}, "ground_state": {"method": "r²SCAN", "program": "dft", "energy_above_hull_meV_per_atom": 2, "magnetic_order": "none"}, "notes_on_the_results": {"notes": ["The free electrons' plasma energy is 2.92 eV (1.1 across c and 4.8 along c). The plasmon is given for light polarised along c, where the crystal conducts best. That polarisation's ε₁ first rises through zero at 0.78 eV, but with an ε₂ of 26 that is too damped to count as a plasmon. The lowest zero that is sharp, or has little loss, is the plasmon at 16.49 eV.", "Up to 8 eV, the mean ε₂ of the transitions between bands has a local peak of 41 at 1.1 eV. For light polarised along c, the ε₂ of the transitions between bands is already over 1 at 0.3 eV, the lowest energy that is looked at, so no onset is given. A clear window, in which it stays under 1 just above the plasmon, is looked for only where the plasmon lies under 5 eV.", "At 633 nm, depending on the polarisation, it reflects 60% across c and 55% along c, a contrast of 4 points by the unrounded values.", "The absorption of a small sphere of it in water has no strong, clear peak between 0.5 and 5 eV, but rises to 50 μm² per μm³ by 5 eV. The sphere's plasmon needs ε₁ near −3.5 and a small ε₂.", "From 0.3 eV, the lowest energy that is looked at, to 0.61 eV the crystal is hyperbolic: ε₁ is negative for one polarisation and positive for another, and in both larger in size than ε₂. The loss matters least at 0.30 eV, where ε is 45 + 21i across c and −185 + 122i along c. Its upper end is set by the negative ε₁, and just beyond it ε is −28 + 29i along c.", "Its free electrons move almost only along one direction. Such a metal often opens a gap by a Peierls distortion, which needs a larger cell or less symmetry than the relaxation allows."]}, "run_times": {"this_property": ["r²SCAN single point with independent-particle optics (9 atoms, 588 k-points, 70 empty bands): 42 min on 4 vCPUs (AMD EPYC)."]}}